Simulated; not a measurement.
{"formula": "NbIrSi", "space_group": "Pnma", "property": "Raman spectrum", "method": {"name": "harmonic modes at Γ, from force constants by perturbation theory in r²SCAN", "program": "The DFT code, with our own scripts for the modes and their symmetries", "known_error": "In our tests on 8 metals, half of 23 measured Raman lines were met within 2.1%, but three were 13 to 15% off."}, "notes": ["Only a few kinds of bond are examined in naming a mode's motion, so it may also stretch others.", "The lines' areas aren't calculated.", "The k-points can move a metal's low modes far: in our tests a denser mesh raised one by half in one metal, and made a large imaginary one real in another.", "The values leave out spin–orbit coupling."], "caution": "Some of these results are doubtful; see the notes after them.", "structure": {"cell": {"a": 6.437, "b": 3.788, "c": 7.283}, "sites": [["Nb", "4c", 0.0237, 0.25, 0.1719], ["Ir", "4c", 0.1453, 0.25, 0.564], ["Si", "4c", 0.2703, 0.25, 0.8757]], "relaxed_in": "r²SCAN", "starting_structure": "a measured one from the Crystallography Open Database"}, "values": {"lines_allowed_by_symmetry": 18, "strongest_line_cm-1": null, "strongest_line_percent_of_area": null, "strongest_line_efficiency_1e-9_per_cm_per_sr": null, "total_efficiency_1e-9_per_cm_per_sr": null, "lines": [{"frequency_cm-1": 125, "symmetry": "Ag", "kinetic_energy_and_motion": "Ir 93%"}, {"frequency_cm-1": 136, "symmetry": "B1g", "kinetic_energy_and_motion": "Ir 65%, Nb 25%"}, {"frequency_cm-1": 137, "symmetry": "B2g", "kinetic_energy_and_motion": "Ir 95%"}, {"frequency_cm-1": 142, "symmetry": "B3g", "kinetic_energy_and_motion": "Ir 85%"}, {"frequency_cm-1": 155, "symmetry": "B1g", "kinetic_energy_and_motion": "Nb 69%, Ir 30%"}, {"frequency_cm-1": 158, "symmetry": "Ag", "kinetic_energy_and_motion": "Ir 70%, Nb 22%"}, {"frequency_cm-1": 164, "symmetry": "B3g", "kinetic_energy_and_motion": "Nb 88%"}, {"frequency_cm-1": 178, "symmetry": "B2g", "kinetic_energy_and_motion": "Ir 96%"}, {"frequency_cm-1": 185, "symmetry": "Ag", "kinetic_energy_and_motion": "Nb 69%, Ir 22%"}, {"frequency_cm-1": 192, "symmetry": "B2g", "kinetic_energy_and_motion": "Nb 86%"}, {"frequency_cm-1": 204, "symmetry": "Ag", "kinetic_energy_and_motion": "Nb 90%"}, {"frequency_cm-1": 215, "symmetry": "B2g", "kinetic_energy_and_motion": "Nb 98%"}, {"frequency_cm-1": 368, "symmetry": "Ag", "kinetic_energy_and_motion": "Si 84%"}, {"frequency_cm-1": 368, "symmetry": "B2g", "kinetic_energy_and_motion": "Si 95%; stretches Ir–Si"}, {"frequency_cm-1": 400, "symmetry": "B3g", "kinetic_energy_and_motion": "Si 94%; stretches Ir–Si"}, {"frequency_cm-1": 407, "symmetry": "B1g", "kinetic_energy_and_motion": "Si 89%; stretches Ir–Si"}, {"frequency_cm-1": 411, "symmetry": "Ag", "kinetic_energy_and_motion": "Si 94%; stretches Ir–Si"}, {"frequency_cm-1": 448, "symmetry": "B2g", "kinetic_energy_and_motion": "Si 93%; stretches Ir–Si"}], "optical_modes_by_where_symmetry_allows_them": {"Raman": "6Ag + 3B1g + 6B2g + 3B3g", "infrared": "5B1u + 2B2u + 5B3u", "neither Raman nor infrared": "3Au"}}, "ground_state": {"method": "r²SCAN", "program": "dft", "energy_above_hull_meV_per_atom": 0, "magnetic_order": "none"}, "notes_on_the_results": {"notes": ["In r²SCAN the crystal has no gap, so any laser would be in resonance.", "A separate calculation of its harmonic spectrum, by frozen waves, found no imaginary mode at its own wavevectors."]}, "run_times": {"this_property": ["r²SCAN DFPT Γ-point phonons with their ground state (12 atoms, 500 k-points): 14 min on 16 vCPUs (AMD EPYC)."]}}